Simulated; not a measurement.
{"formula": "Na4Pa3UN8", "space_group": "R-3m", "property": "Bader charges", "method": {"name": "r²SCAN, with Bader's analysis of the density", "program": "our DFT code", "known_error": "In our tests on over 100 crystals, our DFT code's and VASP's mean charges of an element differed by 0.01 e in the median, and by about 0.3 e at most, in perchlorates, where our DFT code's match a calculation with all the electrons."}, "notes": ["A Bader charge is not an oxidation state: in a salt it's usually smaller, and in an alloy it also counts how the atoms share the space.", "Our own script averages the atoms' charges, and gives any maximum of the density on a bond between two like atoms of a non-metal or metalloid to those atoms.", "The values leave out spin–orbit coupling.", "The remaining notes are on the crystal's structure and ground state.", "Few compounds of Pa have been made, so a missing competing phase is likelier than usual.", "A partly filled 5f shell has several states in r²SCAN, and a calculation can end in one that is up to 0.1 eV per atom above the lowest, with another gap and another ranking of the magnetic orders. In our tests against measurement, r²SCAN bound U₂N₃ too strongly, by 0.12 to 0.15 eV per atom, though it had UN's formation energy right.", "The ground state's moments on uranium are the spins alone, without the orbital moments that spin–orbit coupling brings. The real moments on uranium, and their order, may be quite different, or they may vanish.", "r²SCAN puts the filled 5f levels of uranium too high and the empty ones too low, so the real gap may be much wider than r²SCAN's.", "With spin–orbit coupling a gap in r²SCAN is usually too narrow, so it needn't be nearer the real one than the gap without.", "r²SCAN can choose the wrong magnetic order, or give one to a crystal that really has none."], "caution": "The crystal's structure or ground state is in some doubt; see the notes after the results.", "values": {"mean_charges_e": {"Na": 0.84, "Pa": 2.5, "U": 2.35, "N": -1.65}, "mean_basin_volumes_Å3": {"Na": 9.2, "Pa": 17.4, "U": 17.1, "N": 17.6}}, "structure": {"cell": {"a": 7.12, "c": 16.874}, "sites": [["Na", "3a", 0, 0, 0], ["Na", "9e", 0.5, 0, 0], ["Pa", "9d", 0.5, 0, 0.5], ["U", "3b", 0, 0, 0.5], ["N", "6c", 0, 0, 0.2275], ["N", "18h", 0.1651, 0.8349, 0.5613]], "relaxed_in": "r²SCAN", "starting_structure": "a calculated one from the Alexandria database"}, "ground_state": {"method": "r²SCAN", "program": "our DFT code", "energy_above_hull_meV_per_atom": 0, "magnetic_order": "antiferromagnetic", "kind_of_order_is_decided_in_this_method": false}, "notes_on_the_results": {"notes": ["The remaining notes are on the crystal's structure and ground state.", "The magnetic order is undecided, since the lowest states are too close to rank with confidence."]}, "run_times": {"this_property": ["Our DFT code, r²SCAN single point with Bader charges (32 atoms, 108 k-points, spin-polarised): 1.8 min on 16 vCPUs (Intel Xeon)."]}}